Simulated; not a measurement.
{"step": "Si–F + H₂O → Si–OH + HF", "site": "a dangling bond on Si, backed by three Si", "place": "0.7 Å into the Si from interface 2, the lower (001) face of Si under HfO₂", "stack": "HfO₂ on Si(001)", "series": ["water at one passivated site (at H124, a dangling bond on Si, backed by three Si) in a stack of HfO₂ on Si(001), by the passivant", "the step X–F + H₂O → X–OH + HF (X is the site's own atom), at the dangling bonds in a stack of HfO₂ on Si(001)"], "model": "The clean cell has 237 atoms and is 10.9 × 10.9 Å in the plane. It repeats 17 Å of Si and 14 Å of amorphous HfO₂, with no vacuum. The cell is a periodic stack of 17 Å of Si(001), at its own r²SCAN lattice in the plane, and 14 Å of amorphous HfO₂, of about 10.0 g/cm³. The channel's two faces have 24 Si–O and 4 Si–H bonds, and 2 Si–Si between their own atoms. The film has just enough oxygen to close every shell. The learned potentials NEP89 and PET-MAD melted the film and cooled it over about 160 ps, with restraints that kept the faces' chosen bonds, the layers and a small dipole, and kept it from crystallising. It was chosen from several such quenches for a clean gap and a weak field in the channel, in r²SCAN. r²SCAN made and undid 24 defects in it, to let it settle, and relaxed its atoms and its period. A real interface has many local structures, and this is only one model.", "method": "Plane-wave PAW DFT in our DFT code, with waves that fade out about a cutoff of 510 eV and end at 561, the one k-point (¼, ¼, ¼) and 0.01 eV of Gaussian smearing. A model of springs sketched routes for this step, with its possible partners and the sides from which they meet. PET-MAD and another learned potential followed those, and proposed 5 routes. The meta-GGA r²SCAN took a single point at each one's top, and relaxed the ends of each, with all atoms free in a fixed lattice. It ran a climbing-image nudged elastic band of five inner images on 2 of them, and the one with about the lowest top is given, with a preference for the named bonds and for low ends. The screened hybrid HSE06 then relaxed that route's ends and band again. The values in the double range-separated hybrid HISS are single points on HSE06's structures. The values in r²SCAN+rVV10 and the GGA RPBE are single points on r²SCAN's structures. The periodic images of each stage's fitted dipole are removed by this study's own model of layered dielectrics. Every functional's start, top and end were solved with a search for lower electronic states. This is one step at one site of one model, and another mechanism can be lower. The energies have no vibrations, tunnelling or temperature.", "known_errors": "Against 10 measured activation energies of H₂'s reaction with dangling bonds and of the H's loss, with zero-point terms, HSE06 was 0.35 eV off on average (16% of their size). That missed our marks, but beat predicting no change between like cases. The others' mean misses were: HISS 0.36 eV (17%), r²SCAN 0.39 eV (18%). At the Si and Ge of a channel, its barriers counted from H₂ in the gas were on average 0.33 eV too low (21%), and its energies to free an H atom 0.48 eV too high (18%). Some of the measured barriers count from H₂ dissolved in the oxide, which could move that first error by 0.1 eV (6%) either way. Those are all in Si, SiGe, SiC or SiO₂, and no other material's, passivant's or step's energy was checked. In 162 cases drawn at random, a wider search from another seed found a top over 0.1 eV lower in r²SCAN for 11, by up to 1.05 eV (65% of its barrier). In 124 cases, VASP's r²SCAN barrier on the same structures differed by 0.01 eV on average (0.9%). A site alone was relaxed once from the clean stack's structure, with no search for lower forms. ", "notes": ["In HSE06 and r²SCAN the program warned that an end may lie above its minimum, which would make the barrier from it too low.", "In HSE06 the path passes a well of at least 0.63 eV, so it is more than one step, and only one of its tops was climbed.", "In HSE06 the path dips at least 0.43 eV under its start on that side of the top, so the barrier from that dip is higher.", "In HSE06 the path dips at least 0.63 eV under its end on that side of the top, so the barrier from that dip is higher.", "In r²SCAN the path passes a well of at least 0.65 eV, so it is more than one step, and only one of its tops was climbed.", "In r²SCAN the path dips at least 0.33 eV under its start on that side of the top, so the barrier from that dip is higher.", "In r²SCAN the path dips at least 0.65 eV under its end on that side of the top, so the barrier from that dip is higher."], "conventions": "The reaction energy is the end's less the start's. Each is this route's own local minimum, with the reactants or the products side by side, and their lowest form can lie well under it. Atoms keep their numbers in the clean stack, but for added ones and the site's own H, which follow those, and z runs across the layers. Each near atom is given in one periodic image, so a bond may cross the cell's edge. An IAO charge is an atom's charge in our DFT code's intrinsic atomic orbitals.", "bonds_in_HSE06": {"broken": ["Si6–F238", "Hf169–F238", "Hf174–O239", "O239–H241"], "formed": ["Si6–O239", "Hf169–O239", "F238–H241"]}, "barrier_eV": {"HSE06": 0.73, "HISS": 0.78, "r²SCAN": 0.81, "r²SCAN+rVV10": 0.84, "RPBE": 0.79}, "reverse_barrier_eV": {"HSE06": 0.47, "HISS": 0.48, "r²SCAN": 0.51, "r²SCAN+rVV10": 0.54, "RPBE": 0.55}, "reaction_energy_eV": {"HSE06": 0.26, "HISS": 0.3, "r²SCAN": 0.3, "r²SCAN+rVV10": 0.3, "RPBE": 0.24}, "eV over the neutral passivated site alone and H₂O in the gas": {"start": {"HSE06": -0.49, "HISS": -0.6, "r²SCAN": -0.77, "r²SCAN+rVV10": -1.03, "RPBE": 0.09}, "top": {"HSE06": 0.24, "HISS": 0.18, "r²SCAN": 0.04, "r²SCAN+rVV10": -0.19, "RPBE": 0.88}, "end": {"HSE06": -0.23, "HISS": -0.3, "r²SCAN": -0.47, "r²SCAN+rVV10": -0.73, "RPBE": 0.32}}, "agreement_of_the_functionals": {"spread_of_the_barrier": "0.11 eV, or 15% of HSE06's barrier", "all_give_the_reaction_energy_one_sign": true}, "paths": {"HSE06": {"distance_along_it_angstrom": [0.0, 3.33, 6.72, 9.28, 11.11, 13.35, 15.46], "uncorrected_energy_eV": [0.0, -0.43, 0.74, -0.1, -0.37, -0.27, 0.26], "lengths_angstrom": {"Si6–F238": [1.73, 2.41, 2.92, 2.86, 3.2, 2.68, 2.99], "Si6–O239": [3.38, 1.72, 1.7, 1.68, 1.64, 1.65, 1.72], "Hf169–F238": [2.25, 1.97, 2.41, 4.01, 3.92, 3.7, 3.37], "Hf169–O239": [4.02, 2.82, 2.37, 2.09, 2.0, 2.02, 2.25], "Hf174–O239": [2.33, 4.0, 4.37, 4.56, 4.71, 4.57, 4.23], "F238–H241": [3.22, 3.28, 1.16, 0.95, 0.93, 0.98, 0.98], "O239–H241": [0.97, 0.96, 1.14, 1.61, 2.71, 3.23, 2.72]}}, "r²SCAN": {"distance_along_it_angstrom": [0.0, 3.22, 6.8, 9.08, 11.35, 13.41, 16.21], "uncorrected_energy_eV": [0.0, -0.33, 0.82, 0.6, -0.33, -0.32, 0.31], "lengths_angstrom": {"Si6–F238": [1.74, 2.42, 2.92, 2.15, 3.22, 2.84, 2.97], "Si6–O239": [3.36, 1.72, 1.7, 1.77, 1.68, 1.65, 1.72], "Hf169–F238": [2.23, 1.96, 2.4, 4.03, 3.94, 3.9, 3.38], "Hf169–O239": [4.02, 3.07, 2.37, 2.22, 2.1, 2.01, 2.24], "Hf174–O239": [2.34, 3.73, 4.33, 4.38, 4.46, 4.56, 4.19], "F238–H241": [3.22, 3.26, 1.18, 1.47, 0.97, 0.98, 0.99], "O239–H241": [0.97, 0.97, 1.14, 1.03, 1.55, 3.26, 2.7]}}}, "hydrogen's_vibrations_in_r²SCAN": {"moving_atoms_with_all_others_held": ["H241"], "harmonic_modes_per_cm": {"start": [593, 1118, 3596], "top": [860, 1427, 1536], "end": [921, 1023, 2600]}, "note": "The top's unstable mode needs atoms that are held here, so it isn't among these, and the top's zero-point term keeps a mode too many.", "zero_point_energy_to_add_eV": {"barrier": {"H": -0.092, "D": -0.065}, "reverse_barrier": {"H": -0.045, "D": -0.032}, "reaction_energy": {"H": -0.047, "D": -0.033}}}, "electrons_in_HSE06": {"gap of Si, eV": 1.13, "start": {"iao_charges": {"F238": -0.49, "O239": -0.69, "H240": 0.4, "H241": 0.42, "Si6": 0.47}}, "top": {"iao_charges": {"F238": -0.56, "O239": -0.84, "H240": 0.37, "H241": 0.4, "Si6": 0.47}}, "end": {"iao_charges": {"F238": -0.52, "O239": -0.78, "H240": 0.38, "H241": 0.43, "Si6": 0.47}}}, "ends_in_HSE06": {"start": [{"atom": "F238", "bonds_angstrom": {"Si6": 1.734, "Hf169": 2.246}, "bond_angles_degrees": [150.0]}, {"atom": "O239", "bonds_angstrom": {"H241": 0.966, "H240": 0.966, "Hf174": 2.332}, "bond_angles_degrees": [106.6, 108.0, 113.0]}, {"atom": "H240", "bonds_angstrom": {"O239": 0.966}}, {"atom": "H241", "bonds_angstrom": {"O239": 0.966}}, {"atom": "Si6", "bonds_angstrom": {"F238": 1.734, "Si13": 2.31, "Si14": 2.349, "Si7": 2.393}, "bond_angles_degrees": [97.1, 99.1, 106.8, 114.1, 114.7, 124.0]}], "end": [{"atom": "F238", "bonds_angstrom": {"H241": 0.978}}, {"atom": "O239", "bonds_angstrom": {"H240": 1.015, "Si6": 1.723, "Hf169": 2.247}, "bond_angles_degrees": [105.5, 118.7, 132.3]}, {"atom": "H240", "bonds_angstrom": {"O239": 1.015}}, {"atom": "H241", "bonds_angstrom": {"F238": 0.978}}, {"atom": "Si6", "bonds_angstrom": {"O239": 1.723, "Si13": 2.336, "Si14": 2.363, "Si7": 2.398}, "bond_angles_degrees": [98.8, 106.1, 109.3, 109.5, 110.4, 122.0]}]}, "near_atoms_in_HSE06_angstrom": {"start": {"H241": [2.4, 0.39, -0.86], "O239": [1.79, 1.14, -0.81], "F238": [-0.7, 0.71, -0.06], "Si6": [-0.59, 1.23, 1.59], "Hf169": [-1.84, -0.33, -1.69], "H240": [0.98, 0.87, -1.25], "O225": [-0.3, 0.22, -2.88], "Si13": [-1.44, -0.65, 2.63], "O152": [-0.55, -1.95, -1.81], "O137": [0.31, 2.86, -2.25], "O119": [2.73, -2.0, -0.46], "O123": [-3.05, -1.45, -0.29], "Si5": [-2.56, -2.13, 1.14], "Si14": [1.37, 2.09, 2.57], "O158": [-2.76, 1.44, -2.23], "O116": [-1.42, -3.25, 0.71], "Si1": [3.13, -2.35, 1.07], "O167": [2.36, -1.0, -3.11], "Si7": [-2.14, 3.05, 1.44], "O125": [-2.12, 3.34, -0.15], "Hf147": [-1.65, 3.38, -2.08], "Si16": [1.41, -3.35, 2.38], "O121": [2.34, 3.84, -0.07], "Hf217": [0.32, 1.81, -4.11], "Si3": [2.95, 3.28, 1.31], "Hf153": [-1.14, -3.9, -1.81], "Si8": [-0.29, -4.45, 1.1], "O187": [2.3, 1.87, -3.61], "O230": [1.43, -3.48, -2.74], "O118": [4.12, 2.18, 0.95], "Hf174": [2.61, 3.04, -1.88], "O155": [4.04, 1.44, -1.95], "Hf212": [3.92, 0.33, -3.66]}, "top, those over 0.1 Å from the start": {"H241": [0.0, 0.0, 0.0], "O239": [-0.43, 1.04, -0.16], "F238": [-0.11, -1.15, 0.12], "Si6": [-0.62, 1.37, 1.5], "Hf169": [-1.63, -0.41, -1.59], "H240": [0.34, 2.07, -1.32], "O225": [-0.23, 0.15, -2.9], "Si13": [-1.47, -0.57, 2.52], "O152": [-0.58, -2.12, -2.01], "O137": [0.36, 2.73, -2.05], "O123": [-3.11, -1.6, -0.37], "O158": [-2.7, 1.37, -2.15], "O116": [-1.58, -3.38, 0.65], "Si7": [-2.22, 3.12, 1.46], "O125": [-2.26, 3.46, -0.13], "Hf147": [-1.73, 3.32, -2.03], "O121": [2.32, 3.69, -0.11], "Hf217": [0.42, 1.72, -4.13], "Hf153": [-1.26, -4.01, -1.84], "O187": [2.35, 1.96, -3.54], "O230": [1.52, -3.47, -2.79], "Hf174": [2.91, 3.22, -1.92]}, "end, those over 0.1 Å from the start": {"H241": [0.25, -1.66, -0.42], "O239": [-0.51, 0.94, -0.29], "F238": [0.5, -1.42, 0.5], "Si6": [-0.55, 1.23, 1.41], "H240": [-0.06, 1.62, -0.89], "O225": [-0.46, 0.15, -3.03], "Si13": [-1.41, -0.64, 2.5], "O152": [-0.5, -1.93, -1.7], "O137": [0.25, 2.69, -2.09], "O119": [2.81, -2.16, -0.48], "O123": [-3.1, -1.53, -0.34], "O116": [-1.52, -3.38, 0.62], "O125": [-2.2, 3.42, -0.14], "O121": [2.26, 3.66, -0.05], "Hf174": [2.69, 3.18, -1.92], "O155": [3.95, 1.52, -1.89]}}, "other_routes_in_r²SCAN": ["Its top lies 0.06 eV over the given one's, and in it O119–H241 also forms and F238–H241 doesn't change as named."], "in_a_second_code_eV": {"about": "r²SCAN single points on the same structures, over the start and uncorrected.", "VASP 6.6.1": {"top": 0.82, "end": 0.31}, "our DFT code": {"top": 0.82, "end": 0.31}}, "run_times": ["r²SCAN relaxation in our DFT code (237 atoms): 120 s on 16 vCPUs (AMD EPYC).", "r²SCAN single point with a search for lower states in our DFT code, 2 runs (237 atoms): 243 to 265 s each on 16 vCPUs (AMD EPYC).", "searches for saddles and their ends with a learned potential, and not DFT (240 atoms): 183 s on one shared H100.", "r²SCAN single point in our DFT code, 5 runs (240 atoms): 66 to 128 s each on 16 vCPUs (AMD EPYC, AMD EPYC 9755, Intel Xeon).", "r²SCAN relaxation of a reaction's end in our DFT code, 2 runs (237 to 240 atoms): 226 to 659 s each on 16 vCPUs (Intel Xeon).", "r²SCAN relaxation of a reaction's end in our DFT code, 11 runs (240 atoms): 12 to 22 s each on one H100.", "search of the reaction's routes with the learned potential PET-MAD (240 atoms): 1,207 s on 16 vCPUs (AMD EPYC).", "r²SCAN elastic band in our DFT code, 2 runs (240 atoms): 51 to 108 s each on one H100.", "r²SCAN single point with a search for lower states in our DFT code, 3 runs (240 atoms): 16 to 19 s each on one H100.", "HSE06 relaxation in our DFT code (237 atoms): 712 s on 16 vCPUs (AMD EPYC).", "HSE06 single point with a search for lower states in our DFT code (237 atoms): 1,194 s on 32 vCPUs (AMD EPYC).", "HSE06 relaxation of a reaction's end in our DFT code, 3 runs (237 to 240 atoms): 20 to 27 s each on one H100.", "HSE06 elastic band in our DFT code (240 atoms): 270 s on one H100.", "HSE06 single point with a search for lower states in our DFT code, 4 runs (237 to 240 atoms): 61 to 63 s each on one H100.", "HISS single point with a search for lower states in our DFT code, 4 runs (237 to 240 atoms): 80 to 96 s each on one H100.", "HISS single point with a search for lower states in our DFT code (237 atoms): 1,365 s on 32 vCPUs (AMD EPYC).", "RPBE single point with a search for lower states in our DFT code, 3 runs (240 atoms): 13 to 16 s each on one H100.", "RPBE single point with a search for lower states in our DFT code, 2 runs (237 atoms): 220 to 259 s each on 16 vCPUs (AMD EPYC, Intel Xeon).", "r²SCAN+rVV10 single point with a search for lower states in our DFT code, 3 runs (240 atoms): 13 to 15 s each on one H100.", "r²SCAN+rVV10 single point with a search for lower states in our DFT code, 2 runs (237 atoms): 256 to 265 s each on 16 vCPUs (AMD EPYC).", "r²SCAN displacements of hydrogen in our DFT code, 3 runs (240 atoms): 383 to 560 s each on 16 vCPUs (AMD EPYC 9755, Intel Xeon Platinum 8488C)."]}